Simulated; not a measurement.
{"formula": "CaMgAu2Ga", "space_group": "I-4m2", "property": "electric field gradients and quadrupole couplings", "method": {"name": "r²SCAN", "program": "dft", "known_error": "These runs use's own PAW data, which differ from the ground state's."}, "notes": ["The gradients are for atoms at rest. Vzz is the tensor's principal value of largest size. A coupling is the size of eQVzz/h, for the isotope's tabulated quadrupole moment Q (Stone, IAEA, INDC(NDS)-0833, 2021).", "Spin–orbit coupling is left out, which can move the gradients at and beside Au. In our tests it moved some heavy elements' by next to nothing, and Bi's in Bi₂Se₃ by over half."], "caution": "Some of these results are doubtful; see the notes after them.", "structure": {"cell": {"a": 4.155, "c": 12.208}, "sites": [["Ca", "2a", 0, 0, 0], ["Mg", "2c", 0, 0.5, 0.25], ["Au", "4e", 0, 0, 0.3878], ["Ga", "2d", 0, 0.5, 0.75]], "relaxed_in": "r²SCAN", "starting_structure": "a calculated one from the Alexandria database"}, "values": {"sites": {"Ca": {"Vzz_1e21_V_per_m2": 2.38, "asymmetry": 0.0, "isotope": "43Ca", "quadrupole_coupling_size_MHz": 2.34, "highest_NQR_line_MHz": 0.502}, "Mg": {"Vzz_1e21_V_per_m2": -0.12, "asymmetry": 0.0, "isotope": "25Mg", "quadrupole_coupling_size_MHz": 0.578, "highest_NQR_line_MHz": 0.173}, "Au": {"Vzz_1e21_V_per_m2": -20.1, "asymmetry": 0.92, "Vzz_axis": "along c (towards a neighbouring Au)", "isotope": "197Au", "quadrupole_coupling_size_MHz": 266, "highest_NQR_line_MHz": 150}, "Ga": {"Vzz_1e21_V_per_m2": -1.03, "asymmetry": 0.0, "isotope": "69Ga", "quadrupole_coupling_size_MHz": 4.25, "highest_NQR_line_MHz": 2.12}}}, "ground_state": {"method": "r²SCAN", "program": "dft", "energy_above_hull_meV_per_atom": 69, "magnetic_order": "none"}, "notes_on_the_results": {"notes": ["By Löwdin's projections in the DFT code, Au's d orbitals hold 9.69 electrons, and dxy + dx²−y² − (dxz + dyz)/2 − dz² is +0.02, with z along the axis of Vzz. These counts move charge from anions to cations, so they compare only between sites with like neighbours, and to about 0.03 electron. A positive imbalance makes Vzz more positive, but uneven p orbitals, which aren't counted, often outweigh it.", "The gradient at Au is less sure than the known error says. Those of linear gold(I) were 11 to 38% too small, and those of square-planar gold(III) up to 1.9 mm/s off, most of all where the measured one is near zero.", "At Ca, Mg and Ga, a coarser mesh of k-points may change the gradient by up to a quarter, or by 0.04 × 10²¹ V/m² where it is small.", "Where the asymmetry is near 1, Vzz's sign and axis say little."]}, "run_times": {"this_property": ["r²SCAN single point with electric field gradients (5 atoms, 4,000 k-points): 72 s on 4 vCPUs (Intel Xeon).", "r²SCAN single point with electric field gradients on a coarser k-mesh as a check (5 atoms, 1,944 k-points): 40 s on 4 vCPUs (Intel Xeon).", "r²SCAN single point (5 atoms, 800 k-points): 25 s on 4 vCPUs (AMD EPYC).", "Together these used 9.1 vCPU-minutes."]}}